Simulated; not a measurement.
{"formula": "C7H14BiNO2S2", "space_group": "P2_1", "property": "refractive index and optical absorption", "method": {"name": "r²SCAN with spin–orbit coupling, by independent particles, with the shift that would give HSE06's gap without the coupling, and without excitons, local fields or phonons", "program": "dft", "known_error": "In our tests it missed 15 measured gaps of compounds of Tl, Pb or Bi by 0.4 eV on average, mostly too low, and eight refractive indices were 4% too high."}, "notes": ["Each transition is smeared by 0.1 eV, which limits how well an onset is placed.", "The onsets rest on HSE06's gap, which is too narrow in such crystals, and leave out excitons, which lower a real edge and so take back much of that error, or reverse it. In our two tests, that gap lay 0.3 and 0.4 eV above the measured edge of absorption.", "The remaining notes are on the crystal's structure and ground state.", "Without spin–orbit coupling, the gap in r²SCAN+rVV10 of a compound of Pb, Bi or Po can be far wider than the real one, as it is in PbTe and Bi₂Te₃.", "With spin–orbit coupling a gap in r²SCAN+rVV10 is usually too narrow, so it needn't be nearer the real one than the gap without."], "values": {"refractive_index_at_long_wavelengths": 1.9, "electronic_permittivity": 3.62, "refractive_index_at_589_nm": 1.98, "refractive_index_at_589_nm_by_polarisation": {"at 14° from c": 1.93, "at 34° from a": 1.99, "along b": 2.0}, "birefringence_at_long_wavelengths": 0.06, "birefringence_at_589_nm": 0.068, "abbe_number": 16, "onset_of_direct_absorption_at_1_per_μm_eV": 3.55, "onset_above_band_gap_eV": 0.04, "onset_of_direct_absorption_at_10_per_μm_eV": 3.66, "direct_absorption_at_589_nm_per_μm": 0, "efficiency_of_an_ideal_solar_cell_0.5_μm_thick_by_direct_absorption_percent": 1.1}, "structure": {"cell": {"a": 8.736, "b": 7.264, "c": 9.14, "beta": 110.17}, "sites": [["N", "2a", 0.1031, 0.0028, 0.255], ["H", "2a", 0.0063, 1.0381, 0.0097], ["H", "2a", 0.0125, 0.9205, 0.6458], ["H", "2a", 0.0383, 0.5892, 0.6154], ["H", "2a", 0.0289, 0.789, 0.37], ["H", "2a", 0.0906, 0.3127, 0.8307], ["H", "2a", 0.1077, 0.3892, 0.2356], ["H", "2a", 0.1104, 0.7171, 0.2252], ["H", "2a", 0.1168, 0.6521, 0.8142], ["H", "2a", 0.1819, 0.1725, 0.1065], ["H", "2a", 0.202, 0.931, 0.0837], ["H", "2a", 0.3815, 0.8055, 0.9694], ["H", "2a", 0.3668, 0.0868, 0.8012], ["H", "2a", 0.4175, 0.2659, 0.0272], ["H", "2a", 0.4596, 0.4651, 0.9379], ["Bi", "2a", 0.3987, 0.0384, 0.4374], ["C", "2a", 0.0044, 0.6412, 0.7122], ["C", "2a", 0.0338, 0.8182, 0.2546], ["C", "2a", 0.0748, 0.3283, 0.3298], ["C", "2a", 0.1243, 0.0384, 0.1042], ["C", "2a", 0.3935, 0.5649, 0.2047], ["C", "2a", 0.4543, 0.9753, 0.8107], ["C", "2a", 0.491, 0.8719, 0.9631], ["O", "2a", 0.2636, 0.5595, 0.0946], ["O", "2a", 0.4111, 0.6494, 0.3344], ["S", "2a", 0.2548, 0.3185, 0.507], ["S", "2a", 0.3558, 0.8205, 0.646]], "relaxed_in": "r²SCAN+rVV10", "starting_structure": "a measured one from the Crystallography Open Database"}, "ground_state": {"method": "r²SCAN+rVV10", "program": "dft", "energy_above_hull_meV_per_atom": 139, "magnetic_order": "none"}, "notes_on_the_results": {"notes": ["Every transition is moved up by 0.70 eV, which without the coupling would make the least direct gap 4.22 eV, as in HSE06. The coupling narrows r²SCAN's least direct gap by 0.67 eV, to 2.85 eV, which the shift makes 3.55 eV. It narrows r²SCAN's band gap by 0.64 eV, and the same change turns the 4.15 eV in HSE06 into 3.51 eV.", "Up to 11 eV, the mean ε₂, smoothed by 0.1 eV, has peaks of 1.9 at 3.9 eV, 3.0 at 5.2 eV, 3.0 at 6.4 eV and 2.6 at 7.2 eV.", "Without the coupling, by the same functional and shift, absorption would reach 1 per μm at 4.22 eV, which is 0.07 eV above its band gap of 4.15 eV; the index at 589 nm would be 1.94; the Abbe number would be 21.0; a film's efficiency would be 0.0%.", "The remaining notes are on the crystal's structure and ground state.", "Its volume ends 6% smaller than in the measured structure from which it began. The calculation leaves out thermal and zero-point expansion."]}, "run_times": {"this_property": ["r²SCAN single point, 2 runs (54 atoms): 13 s (24 k-points) and 29 s (72 k-points) on 16 vCPUs (Intel Xeon).", "r²SCAN single point with band energies, 3 runs (54 atoms, 24 k-points): from 19 s (bands at 44 k-points) to 24 s (bands at 17 k-points) on 16 vCPUs, summing to 64 s.", "HSE06 single point with band energies (54 atoms, 18 k-points, bands at 9 k-points): 77 s on 16 vCPUs (Intel Xeon).", "r²SCAN+SOC single point with band energies (54 atoms, 24 k-points, with a search for the band edges over many further k-points): 50 s on 16 vCPUs (Intel Xeon).", "r²SCAN+SOC single point with independent-particle optics (54 atoms, 48 k-points, 384-point k-mesh for the optics, 436 bands): 8.3 min on 16 vCPUs (AMD EPYC).", "r²SCAN single point with independent-particle optics, 2 runs (54 atoms, 218 bands): 26 s (36 k-points, 18-point k-mesh for the optics, k·p interpolation between the k-points) and 94 s (48 k-points, 384-point k-mesh for the optics) on 16 vCPUs (AMD EPYC).", "Together these used 3.8 vCPU-hours."]}}